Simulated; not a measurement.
{"formula": "BaTeSe4", "space_group": "C2/c", "property": "electric field gradients and quadrupole couplings", "method": {"name": "r²SCAN+rVV10", "program": "dft", "known_error": "These runs use's own PAW data, which differ from the ground state's."}, "notes": ["The gradients are for atoms at rest. Vzz is the tensor's principal value of largest size. A coupling is the size of eQVzz/h, for the isotope's tabulated quadrupole moment Q (Stone, IAEA, INDC(NDS)-0833, 2021). A site's number counts its element's sites in the structure's order.", "Spin–orbit coupling is left out, which can move the gradients at and beside Te. In our tests it moved some heavy elements' by next to nothing, and Bi's in Bi₂Se₃ by over half."], "caution": "Some of these results are doubtful; see the notes after them.", "structure": {"cell": {"a": 12.05, "b": 5.174, "c": 12.04, "beta": 97.25}, "sites": [["Ba", "4e", 0, 0.1722, 0.25], ["Te", "4c", 0.25, 0.25, 0], ["Se", "8f", 0.0149, 0.2251, 0.9779], ["Se", "8f", 0.2312, 0.2215, 0.7655]], "relaxed_in": "r²SCAN+rVV10", "starting_structure": "a calculated one from the Alexandria database"}, "values": {"sites": {"Ba": {"Vzz_1e21_V_per_m2": -8.18, "asymmetry": 0.8, "Vzz_axis": "at 37° to its shortest bond (to Se)", "isotope": "137Ba", "quadrupole_coupling_size_MHz": 46.7, "highest_NQR_line_MHz": 25.7}, "Te": {"Vzz_1e21_V_per_m2": -111, "asymmetry": 0.01}, "Se1": {"Vzz_1e21_V_per_m2": 45.2, "asymmetry": 0.63}, "Se2": {"Vzz_1e21_V_per_m2": 42.6, "asymmetry": 0.72}}}, "ground_state": {"method": "r²SCAN+rVV10", "program": "dft", "energy_above_hull_meV_per_atom": null, "magnetic_order": "none"}, "notes_on_the_results": {"notes": ["At Te, Se1 and Se2, a coarser mesh of k-points may change the gradient by up to a quarter, or by 0.04 × 10²¹ V/m² where it is small.", "Where the asymmetry is near 1, Vzz's sign and axis say little.", "The remaining notes are on the crystal's structure and ground state.", "The ground state's bands, in r²SCAN+rVV10, touch or overlap only slightly, and that functional can close a real gap.", "We don't give the energy above the hull, which is in doubt."]}, "run_times": {"this_property": ["r²SCAN+rVV10 single point with electric field gradients (12 atoms, 576 k-points): 25 s on 16 vCPUs (Intel Xeon).", "r²SCAN+rVV10 single point with electric field gradients on a coarser k-mesh as a check (12 atoms, 240 k-points): 89 s on 4 vCPUs (Intel Xeon).", "Together these used 13 vCPU-minutes."]}}